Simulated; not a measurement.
{"formula": "ZnPdPt2O6", "space_group": "Cmmm", "property": "electric field gradients and quadrupole couplings", "method": {"name": "r²SCAN", "program": "dft", "known_error": "In our tests on 74 crystals, 83 quadrupole couplings of various elements lay typically 10% from the measured ones, and within 25% four times in five, though small ones can be far off."}, "notes": ["The gradients are for atoms at rest. Vzz is the tensor's principal value of largest size. A coupling is the size of eQVzz/h, for the isotope's tabulated quadrupole moment Q (Stone, IAEA, INDC(NDS)-0833, 2021). A site's number counts its element's sites in the structure's order.", "Spin–orbit coupling is left out, which can move the gradients at and beside Pt. In our tests it moved some heavy elements' by next to nothing, and Bi's in Bi₂Se₃ by over half.", "The remaining notes are on the crystal's structure and ground state.", "The gap of an oxide of Zn, Cd, In or tetravalent Sn in r²SCAN is often half the real one."], "caution": "Some of these results are doubtful; see the notes after them.", "values": {"sites": {"Zn": {"Vzz_1e21_V_per_m2": 5.7, "asymmetry": 0.46, "Vzz_axis": "along a", "isotope": "67Zn", "quadrupole_coupling_size_MHz": 16.8, "highest_NQR_line_MHz": 4.86}, "Pd": {"Vzz_1e21_V_per_m2": null}, "Pt": {"Vzz_1e21_V_per_m2": null}, "O1": {"Vzz_1e21_V_per_m2": -12.7, "asymmetry": 0.51, "isotope": "17O", "quadrupole_coupling_size_MHz": 7.87, "highest_NQR_line_MHz": 2.26}, "O2": {"Vzz_1e21_V_per_m2": -10.9, "asymmetry": 0.29, "isotope": "17O", "quadrupole_coupling_size_MHz": 6.74, "highest_NQR_line_MHz": 1.99}}}, "structure": {"cell": {"a": 7.097, "b": 9.95, "c": 3.156}, "sites": [["Zn", "2a", 0, 0, 0], ["Pd", "2b", 0.5, 0, 0], ["Pt", "4f", 0.25, 0.25, 0.5], ["O", "4j", 0, 0.1494, 0.5], ["O", "8p", 0.2108, 0.3719, 0]], "relaxed_in": "r²SCAN", "starting_structure": "a calculated one, made by putting other elements into a structure from the Materials Project or the Crystallography Open Database and relaxing it with the learned potential PET-OMat"}, "ground_state": {"method": "r²SCAN", "program": "dft", "energy_above_hull_meV_per_atom": 0, "magnetic_order": "none"}, "notes_on_the_results": {"notes": ["In 10²¹ V/m², Vzz comes out as −6.6 (asymmetry 0.41) at Pd and +8.96 (asymmetry 0.44) at Pt. That isn't given as a value, since it's what is left of large parts that cancel, on which our codes have disagreed."]}, "run_times": {"this_property": ["r²SCAN single point with electric field gradients (10 atoms, 360 k-points): 13 s on 4 vCPUs (AMD EPYC)."]}}